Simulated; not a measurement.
{"formula": "SrSiO3", "space_group": "C2/c", "property": "relaxed structure and ground state", "method": {"name": "PBEsol", "program": "VASP 6.6.1", "in_general": "The crystal is relaxed with density functional theory in VASP, a plane-wave PAW code, using PBEsol, a GGA functional, with spin. DFT starts from a learned potential's guess (PET-MAD or PET-OMat) where that lies near the starting structure, and from the starting structure too where the guess goes far. A few collinear magnetic orders are tried wherever a moment survives, and the relaxation keeps the starting symmetry unless such an order lowers it. All this is at 0 K, for perfectly ordered crystals, without zero-point energy, spin–orbit coupling, a Hubbard U or long-range dispersion forces. VASP gives the energies, forces and stresses, and our own optimiser moves the atoms and the cell, with the stress corrected for the finite cutoff."}, "structure": {"cell": {"a": 12.317, "b": 7.133, "c": 10.862, "beta": 111.66}, "sites": [["Sr", "4c", 0.25, 0.25, 0], ["Sr", "8f", 0.0866, 0.2412, 0.4992], ["Si", "4e", 0, 0.833, 0.25], ["Si", "8f", 0.1246, 0.4573, 0.2464], ["O", "4e", 0, 0.366, 0.25], ["O", "8f", 0.0478, 0.0645, 0.891], ["O", "8f", 0.1081, 0.3091, 0.7483], ["O", "8f", 0.127, 0.4074, 0.1035], ["O", "8f", 0.2234, 0.4054, 0.3866]], "relaxed_in": "PBEsol", "starting_structure": "a measured one from the Crystallography Open Database", "before_relaxation": {"space_group": "C2/c", "cell": {"a": 12.333, "b": 7.146, "c": 10.885, "beta": 111.57}, "sites": [["Sr", "4c", 0.25, 0.25, 0], ["Sr", "8f", 0.0873, 0.2396, 0.4992], ["Si", "4e", 0, 0.8319, 0.25], ["Si", "8f", 0.1241, 0.4574, 0.246], ["O", "4e", 0, 0.369, 0.25], ["O", "8f", 0.0468, 0.0658, 0.8888], ["O", "8f", 0.1072, 0.3097, 0.7495], ["O", "8f", 0.1272, 0.4067, 0.1045], ["O", "8f", 0.222, 0.4059, 0.3832]]}}, "values": {"volume_Å3_per_atom": 14.78, "density_g_per_cm3": 3.68, "formation_energy_eV_per_atom": -3.087, "band_gap_eV": 4.65, "least_direct_gap_eV": 4.7, "magnetic_order": "none"}, "measured": ["Measured at 293 K: a = 12.333 Å, b = 7.146 Å, c = 10.885 Å and β = 111.57° (Nishi, Acta Crystallographica C, 1997; COD 2006166). The relaxed volume is 0.6% smaller. In the measured cell, the relaxed fractional coordinates put every atom within 0.04 Å of its measured place."], "notes_on_the_results": {"notes": ["Relaxed SrSiO₃: space group C2/c, 30 atoms in the primitive cell, 14.78 Å³ per atom, 3.68 g/cm³", "Neighbours: Sr1 and Sr2 have 8 O at 2.44 to 2.72 Å. Si1 and Si2 have 4 O at 1.60 to 1.68 Å [SiO₄ tetrahedron, angles 106 to 126°]. O1 and O3 have 2 Si at 1.68 Å (134° apart) and 2 Sr at 2.66 to 2.68 Å. O2, O4 and O5 have 1 Si at 1.60 Å and 3 Sr at 2.44 to 2.72 Å. The shortest Si–Si distance is 3.10 Å and Sr–Si 3.31 Å.", "Formation energy: −3.087 eV per atom, from fcc Sr (space group Fm-3m), Si (space group Fd-3m) and O₂ molecules.", "Magnetism: no moments survive from a start with parallel spins.", "Band gap (PBEsol): 4.65 eV, indirect, from a point near k = (0.08, 0, 0.3) to Γ. At their nearest, the two edges' k-points lie 0.21 Å⁻¹ apart. The least direct gap is 4.70 eV, at Γ. Here k is in the reciprocal axes of the conventional cell."]}, "run_times": {"this_calculation": ["VASP, PBEsol single point, 2 runs (30 atoms): 93 s (15 k-points, spin-polarised, light settings) and 3.8 min (63 k-points) on 32 vCPUs (Intel Xeon).", "The learned potential PET-OMat, finite-difference Hessian to precondition DFT's relaxation (30 atoms): 14 s on 4 vCPUs (AMD EPYC).", "VASP, PBEsol relaxation (30 atoms, 15 k-points, 4 steps): 2.8 min on 32 vCPUs (AMD EPYC).", "VASP, PBEsol single point with band energies (30 atoms, 24 k-points, bands at 79 k-points): 8.0 min on 32 vCPUs (AMD EPYC).", "Together these used 8.6 vCPU-hours."]}}